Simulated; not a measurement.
{"formula": "C22H8F8", "space_group": "P-1", "property": "point defect", "of": {"defect": "F vacancy", "site": ["F", "2i", 0.4935, 0.9927, 0.3501]}, "method": {"name": "r²SCAN+rVV10 supercell at one k-point, searched from several starting structures in PBEsol, corrected for its size, and set against HSE06's band edges", "program": "VASP 6.6.1, with our DFT code for the band edges and the permittivity, and pydefect 0.10.1 for the correction", "known_error": "Seven anion vacancies' levels were 0.6 eV from measured ones on average; formation energies were 0.5 eV off for Schottky and Frenkel pairs, nearly all in halides, and a like calculation of neutral oxygen vacancies was 0.8 eV off."}, "notes": ["The remaining notes are on the crystal's structure and ground state.", "In a crystal of molecules, the gap in r²SCAN+rVV10 was typically 35 to 45% narrower than by G₀W₀ in our tests."], "caution": "Some of these results are doubtful; see the notes after them.", "values": {"host_band_gap_eV": 3.43, "stable_charges": [0, -1], "transition_levels": [{"charges": "0/-1", "above_valence_band_eV": 1.61, "below_conduction_band_eV": 1.82}], "formation_energy_with_fermi_level_at_valence_band_top_eV": {"0": 1.81, "-1": 3.42}, "formation_energy_with_fermi_level_in_mid_gap_eV": 1.71, "growth_for_these_energies": {"favours_the_defect": "most", "chemical_potentials_from_elements_at_0_K_eV": {"F": -2.65}, "in_equilibrium_with": ["the phases into which the crystal would decompose, in its place", "H₂ gas at 1000 K and 1 bar", "solid HF from our own calculations"]}, "opposite_growth": {"chemical_potentials_from_elements_at_0_K_eV": {"F": -2.54}, "in_equilibrium_with": ["the phases into which the crystal would decompose, in its place", "elemental C", "solid CF₄ from the Materials Project"], "adds_to_formation_energy_eV": 0.1}, "unpaired_electrons": {"0": 1, "-1": 0}, "capture_of_a_carrier": {"charge_before": 0, "captures": "electron", "zero_phonon_line_eV": 1.82, "relaxation_energy_eV": 0.45, "mean_phonon_energy_meV": 118, "huang_rhys_factor": null, "classical_barrier_to_nonradiative_capture_eV": 1.05, "emission_peak_if_radiative_eV": 1.37, "emission_width_at_300_K_eV": 0.55}}, "structure": {"cell": {"a": 6.261, "b": 7.009, "c": 9.538, "alpha": 75.57, "beta": 72.26, "gamma": 86.93}, "sites": [["C", "2i", 0.03, 0.365, 0.2498], ["C", "2i", 0.0318, 0.4403, 0.1023], ["C", "2i", 0.0675, 0.8798, 0.1781], ["C", "2i", 0.0941, 0.9537, 0.022], ["C", "2i", 0.1316, 0.1075, 0.714], ["C", "2i", 0.1643, 0.4886, 0.937], ["C", "2i", 0.1804, 0.6365, 0.6391], ["C", "2i", 0.2952, 0.9411, 0.907], ["C", "2i", 0.3153, 0.0182, 0.7566], ["C", "2i", 0.3719, 0.5681, 0.678], ["C", "2i", 0.3688, 0.4917, 0.8305], ["H", "2i", 0.177, 0.3075, 0.2821], ["H", "2i", 0.1927, 0.695, 0.5204], ["H", "2i", 0.5201, 0.4409, 0.8586], ["H", "2i", 0.5299, 0.5762, 0.5888], ["F", "2i", 0.1514, 0.1753, 0.5672], ["F", "2i", 0.238, 0.7967, 0.226], ["F", "2i", 0.4729, 0.8512, 0.9413], ["F", "2i", 0.4935, 0.9927, 0.3501]], "relaxed_in": "r²SCAN+rVV10", "starting_structure": "a measured one from the Crystallography Open Database"}, "ground_state": {"method": "r²SCAN+rVV10", "program": "our DFT code", "energy_above_hull_meV_per_atom": 388, "magnetic_order": "none"}, "notes_on_the_results": {"notes": ["Charges from +3 to −1 were calculated, in a supercell of 114 atoms whose images lie 9.6 Å apart. There, at one mean-value k-point, away from Γ, VASP relaxed ten defect structures with PBEsol, and then, with r²SCAN+rVV10, the best at each charge that the defect held. A relaxation stops, often at its first step in the second functional, once it is predicted to gain under 4 meV more in the first or 8 meV in the second, and that gain is counted. One that runs out of steps may have up to 50 meV left. The size correction (after Kumagai and Oba) uses a static permittivity of 2.3 to 3.8 by axis. Of two sites it is on the one that is lowest at a charge of +1, by 0.11 eV in PBEsol. Its other charges were started only there, and on another site its levels may differ. Of the four sites that F has, only three were calculated.", "Aligned by the mean electrostatic potential, HSE06's valence-band top lies 0.29 eV below r²SCAN+rVV10's, and its conduction-band bottom 0.41 eV above r²SCAN+rVV10's, whose gap is 2.74 eV with the supercell's settings. Unless it is said below, a deep level stays put while those edges move, so its depth changes by that edge's shift.", "At a charge of 0, with one unpaired electron and 69% of the atoms' spin on one C, its nearest C (at first 1.33 Å away) moves about 0.05 Å outwards. At a charge of −1, its nearest C (at first 1.33 Å away) moves about 0.1 Å inwards.", "These energies put the crystal 388 meV per atom above its competing phases of other formulas, so it is taken as level with them, which narrows the chemical potentials' range or fixes them.", "At a charge of 0 the defect can capture an electron from the conduction-band bottom, which frees 1.82 eV. The atoms then move, by 1.9 amu^½ Å in mass-weighted distance, and give 0.45 eV to phonons, so the emission peaks at 1.37 eV. Of that relaxation, 0.04 eV is the correction for the cell's size, mostly for the ions' polarisation beyond it. The motion and its forces are only those within the cell. By the forces that set off that motion, the phonons' mean energy is 118 meV, and so the Huang–Rhys factor is 3.8. That makes the band 0.54 eV wide at half its height in the cold, and 0.55 eV at 300 K. The two states' parabolas cross 1.0 eV up, which is the classical barrier to capture without light. Any error in HSE06's gap passes into these energies. Stiff modes rule the phonons' mean energy, and far softer ones the atoms' motion, so that Huang–Rhys factor can't be trusted. The electron is taken from its band's edge, though by this method it first traps itself in this crystal, by perhaps 0.17 eV, which would lower the zero-phonon line by as much. In our tests in GaN, this method's emission peaks were 0.15 to 0.9 eV too low.", "It didn't settle on every site, so a lower one may have been missed.", "With the Fermi level at the valence-band top, the formation energy is 2.90 eV at a charge of +1. By these runs that charge is never stable, and in a larger cell the defect may not keep it.", "F₂ and H₂ are taken as no richer than at 1000 K and 1 bar, and all else is at 0 K. With the Fermi level less than 0.01 eV below the conduction-band bottom its energy is below zero, so it would form until it had pushed the Fermi level back. No growth is in equilibrium with so unstable a crystal. Its own atoms' chemical potentials are on average 0.39 eV higher than those that are used, and one element's may be many times that, which would shift the formation energies, but not the levels.", "HSE06 often makes so wide a gap too narrow, by a few tenths of an eV or, in the widest, by over 2 eV, so levels may lie further from one edge or both than is given, and one just inside the true gap may be missed. The edges' error also passes into the formation energies of charged states, and of those with a shallow or localised carrier.", "The remaining notes are on the crystal's structure and ground state.", "Its volume ends 6% smaller than in the measured structure from which it began. The calculation leaves out thermal and zero-point expansion."]}, "run_times": {"this_property": ["Our DFT code, r²SCAN single point, 2 runs (38 atoms): 5 s (30 k-points) and 18 s (120 k-points) on 16 vCPUs (AMD EPYC).", "Our DFT code, r²SCAN single point with band energies, 3 runs (38 atoms): from 11 s (48 k-points, bands at 4 k-points) to 20 s (30 k-points, bands at 106 k-points) on 16 vCPUs, summing to 44 s.", "Our DFT code, HSE06 single point with band energies (38 atoms, 30 k-points, bands at 3 k-points): 4.3 min on 16 vCPUs (Intel Xeon).", "Our DFT code, r²SCAN DFPT Γ-point phonons, permittivity and Born charges with their ground state (38 atoms, 48 k-points, further k-points of its own for the field's response): 2.9 min on 16 vCPUs (Intel Xeon).", "pydefect, finite-size charge corrections, 11 runs: 2 s each on 4 vCPUs, summing to 22 s.", "Its runs, timed or not, include those on the perfect crystal, and any on an element, but not those behind its hull of competing phases."]}}